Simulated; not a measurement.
{"formula": "AgB2S4O16", "space_group": "P-1", "property": "relaxed structure and formation energy", "method": {"name": "r²SCAN", "program": "dft", "known_error": "On oxides and halides in our tests, it missed measured formation enthalpies by 0.07 eV per atom and volumes by 1% on average. Its competing phases and elements may have used any of our builds. Put on one zero, their energies agreed within 0.13 meV per atom in nine of ten, but about one magnetic run in fifty ended in another state."}, "notes": ["The hull is built from a list of measured and predicted phases of these elements, in the same method. Most of those were relaxed by a learned potential and then loosely by DFT, which in a few left the potential's cell as it was.", "In our tests the cohesive energies of 22 transition metals missed by 0.4 eV per atom on average, and a compound carries its elements' errors in proportion.", "A label such as S1 counts that element's sites, in the structure's order.", "Our list of phases has no other structure of this formula, so none was compared.", "r²SCAN can choose the wrong magnetic order, or give one to a crystal that really has none."], "caution": "Some of these results are doubtful; see the notes after them.", "structure": {"cell": {"a": 5.533, "b": 7.157, "c": 8.347, "alpha": 74.27, "beta": 69.74, "gamma": 85.89}, "sites": [["Ag", "1a", 0, 0, 0], ["B", "2i", 0.1031, 0.2705, 0.4766], ["S", "2i", 0.0865, 0.4361, 0.7351], ["S", "2i", 0.2686, 0.9943, 0.2981], ["O", "2i", 0.0804, 0.0784, 0.2137], ["O", "2i", 0.0769, 0.7063, 0.1082], ["O", "2i", 0.1152, 0.4334, 0.3237], ["O", "2i", 0.1668, 0.7965, 0.429], ["O", "2i", 0.2174, 0.3328, 0.5888], ["O", "2i", 0.2772, 0.5375, 0.7574], ["O", "2i", 0.2793, 0.1198, 0.4172], ["O", "2i", 0.478, 0.0326, 0.8117]], "relaxed_in": "r²SCAN", "before_relaxation": {"source": "a guess, made by putting other elements into another crystal's structure, and relaxing or resizing it with learned potentials", "space_group": "P-1", "cell": {"a": 5.499, "b": 7.28, "c": 8.349, "alpha": 73.85, "beta": 71.3, "gamma": 85.79}, "sites": [["Ag", "1a", 0, 0, 0], ["B", "2i", 0.0959, 0.2702, 0.4757], ["S", "2i", 0.0715, 0.4255, 0.7435], ["S", "2i", 0.2664, 0.9943, 0.3078], ["O", "2i", 0.0736, 0.0738, 0.2226], ["O", "2i", 0.1064, 0.7171, 0.1152], ["O", "2i", 0.1142, 0.425, 0.3167], ["O", "2i", 0.1721, 0.798, 0.4388], ["O", "2i", 0.2024, 0.339, 0.5892], ["O", "2i", 0.2657, 0.5024, 0.7848], ["O", "2i", 0.2766, 0.1204, 0.4254], ["O", "2i", 0.4813, 0.0297, 0.7992]]}}, "values": {"formation_energy_eV_per_atom": -1.455, "energy_above_hull_meV_per_atom": 0, "cohesive_energy_eV_per_atom": 4.61, "band_gap_eV": 0.99, "gap_is_direct": false, "least_direct_gap_eV": 1.21, "density_g_per_cm3": 2.86, "volume_Å3_per_atom": 12.97, "magnetic_order": "ferromagnetic", "kind_of_order_is_decided_in_this_method": false, "net_moment_μB_per_formula_unit": 1.0, "dimensions_of_bonding": 3, "is_polar": false, "nearest_neighbours_Å": {"S–O": 1.41, "B–O": 1.46, "Ag–O": 2.13}, "neighbours": {"Ag": "6 O (2 at 2.13, 2 at 2.20 and 2 at 2.56 Å) [AgO₆ octahedron, uneven bonds, angles 86 to 94°]", "B": "4 O (1 at 1.46 and 3 at 1.47 Å)", "S1 and S2": "4 O at 1.41 to 1.54 Å", "O1 and O2": "1 S at 1.46 to 1.47 Å and 1 Ag at 2.13 to 2.20 Å (S–O–Ag 128 to 129°)", "O3, O4, O5 and O7": "1 B at 1.46 to 1.47 Å and 1 S at 1.53 to 1.54 Å (B–O–S 128 to 134°)", "O6": "1 S at 1.41 Å", "O8": "1 S at 1.42 Å and 1 Ag at 2.56 Å (S–O–Ag 166°)"}, "lowest_mixture_of_other_formulas": [{"formula": "AgBS4O14", "space_group": "P2_1/c", "share_of_atoms": 0.435, "formation_energy_eV_per_atom": -1.329, "structure_is_by_analogy": true}, {"formula": "B2S2O9", "space_group": "C2", "share_of_atoms": 0.283, "formation_energy_eV_per_atom": -1.733, "structure_is_from": "the Materials Project"}, {"formula": "AgBS2O8", "space_group": "P4/ncc", "share_of_atoms": 0.261, "formation_energy_eV_per_atom": -1.45, "structure_is_from": "OQMD"}, {"formula": "O2", "space_group": "C2/m", "share_of_atoms": 0.022, "formation_energy_eV_per_atom": -0.028, "structure_is_from": "the Materials Project"}], "energy_above_that_mixture_meV_per_atom": -8}, "notes_on_the_results": {"notes": ["DFT reaches this structure both by itself and after a learned potential has taken the relaxation's first steps. No distortion of lower symmetry was looked for, except any that an order of spins or orbitals brings, so the crystal may be unstable against one.", "Another state ties with parallel spins, which are shown by convention.", "The lowest orders that were compared lie within 1 meV per magnetic atom of each other, so in this method the crystal would order only below about 10 K, if at all, unless other pairs of spins couple more strongly.", "Through its 6 O, Ag shares corners with 6 S. Through its 4 O, B shares corners with 4 S. Through its 4 O, S1 shares corners with 1 Ag and 2 B. Through its 4 O, S2 shares corners with 2 Ag and 2 B.", "The formation energy is relative to fcc Ag, α-rhombohedral B, orthorhombic S₈ and O₂ molecules.", "The magnetic order is undecided, since the lowest states are too close to rank with confidence.", "The gap depends on the order: in r²SCAN and on the same k-points, another state, with opposed spins and no net moment, has a gap that is 0.06 eV wider.", "The band gap runs from the top of the valence bands at Γ in the majority spin to the bottom of the conduction bands at the zone-boundary point k = (0.5, 0, 0.5) in the other. The least direct gap within one spin lies at the zone-boundary point k = (0.5, 0, 0.5). Here k is in the reciprocal axes of the conventional cell.", "Without a U, the gap in r²SCAN of a compound with moments on an open d shell can be several times too narrow."]}, "run_times": {"relaxation_and_ground_state": ["The learned potential PET-MAD, first guess at the structure, which DFT may not use (23 atoms): 25 s on 4 vCPUs (AMD EPYC).", "r²SCAN single point, 17 runs (spin-polarised): from 6 s (23 atoms, 36 k-points, light settings) to 36 s (46 atoms, 84 k-points) on 16 vCPUs (AMD EPYC), summing to 3.4 min.", "r²SCAN single point (23 atoms, 36 k-points, light settings): 10 s on 4 vCPUs (AMD EPYC).", "r²SCAN relaxation, 2 runs (23 atoms, spin-polarised): 16 s (36 k-points, 8 steps) and 46 s (60 k-points, 12 steps) on 16 vCPUs (AMD EPYC).", "r²SCAN single point with band energies, 3 runs (23 atoms, 168 k-points, spin-polarised): from 26 s (bands at 15 k-points) to 34 s (bands at 248 k-points) on 16 vCPUs (AMD EPYC), summing to 87 s.", "Together these used 96 vCPU-minutes."]}}